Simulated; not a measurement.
{"formula": "MgAl2GeN4", "space_group": "I-42m", "property": "piezoelectric response", "method": {"name": "r²SCAN, from the Berry phases and stresses of strained cells, the Born charges and the vibrations at Γ, at 0 K", "program": "dft", "known_error": "In our tests of r²SCAN on three crystals like wurtzite, d₃₃ was 2 to 20% from the measured one, and a soft crystal's coefficients, or those whose electrons' and atoms' parts largely cancel, can be much further off."}, "notes": ["The coefficients are the independent ones of one domain, in Voigt's notation, with x along a and y in the plane of a and b. e is for a held strain, and d for a free crystal.", "The remaining notes are on the crystal's structure and ground state.", "The gap in r²SCAN is typically 20 to 30% too narrow, by our tests."], "values": {"largest_longitudinal_e_C_per_m2": 0.63, "largest_longitudinal_d_pC_per_N": 2.0, "largest_shear_d_pC_per_N": 4.3, "size_of_hydrostatic_d_pC_per_N": 0.0, "largest_longitudinal_g_mV_m_per_N": 26.1, "largest_thickness_coupling_k2_percent": 1.3, "largest_shear_thickness_coupling_k2_percent": 2.7, "largest_clamped_film_e31f_C_per_m2": 0.66, "largest_harvesting_figure_GPa": 5.7, "e_C_per_m2": {"e14": -0.49, "e36": -0.66}, "d_pC_per_N": {"d14": -2.9, "d36": -4.3}, "elastic_constants_GPa": {"C11": 280, "C12": 134, "C13": 155, "C33": 253, "C44": 169, "C66": 153}}, "structure": {"cell": {"a": 4.501, "c": 8.716}, "sites": [["Mg", "2a", 0, 0, 0], ["Al", "4d", 0, 0.5, 0.25], ["Ge", "2b", 0, 0, 0.5], ["N", "8i", 0.2318, 0.2318, 0.3687]], "relaxed_in": "r²SCAN", "starting_structure": "a calculated one from the Alexandria database"}, "ground_state": {"method": "r²SCAN", "program": "dft", "energy_above_hull_meV_per_atom": 38, "magnetic_order": "none"}, "notes_on_the_results": {"notes": ["The longitudinal e is largest in size along (x, y, z) = (0.58, 0.58, 0.58), at −0.63 C/m². Of that, +0.70 comes from the electrons with the atoms held, and −1.33 from the atoms' shifts, to which the vibration at 647 cm⁻¹ (70% N and 27% Al, by kinetic energy) gives −0.71.", "A plate's most nearly longitudinal thickness vibration has a coupling k² of up to 1.3%, with the plate's normal along (x, y, z) = (0.58, 0.58, 0.57). Along it, the static permittivity with the cell held is 8.3, and the stiffness against stretching is 407 GPa. A shear thickness vibration's k² is up to 2.7%, with the normal along (x, y, z) = (0.72, 0.00, 0.69). Its motion is along (x, y, z) = (0.00, 1.00, 0.00), with an e of 0.58 C/m² in size and a stiffness at zero field of 160 GPa. The static permittivity along that normal is 8.4.", "In a film that its substrate holds in the plane, the transverse coefficient e₃₁,f, which is the charge on its faces for a stretch in the plane, is up to 0.66 C/m² in size, with the film's normal along c. With that normal, e₃₁,f is −0.66 C/m² for a stretch along (x, y, z) = (0.71, 0.71, 0.00), against +0.66 for one across that. Of the −0.66, +0.61 comes from the electrons with the atoms held, and −1.27 from the atoms' shifts, to which the vibration at 598 cm⁻¹ (62% N and 35% Al, by kinetic energy) gives −0.76. The harvesting figure e₃₁,f²/ε is up to 5.7 GPa, with the normal along c, where the film's relative permittivity is 8.7.", "In size, the largest longitudinal d is 2.0 pC/N, along (x, y, z) = (0.58, 0.58, 0.58). The largest voltage coefficient g of a plate with electrodes on its faces, which is d over the free crystal's permittivity, both along its normal, is 26.1 mV m/N, along (x, y, z) = (0.58, 0.58, 0.57). The largest shear coefficient of any cut is 4.3 pC/N in size, with the field along c, and the shear in the plane normal to the field. The crystal isn't polar, so an equal pressure on all sides gives no polarisation."]}, "run_times": {"this_property": ["r²SCAN DFPT Γ-point phonons, permittivity and Born charges with their ground state (8 atoms, 5×5×5 k-mesh, further k-points of its own for the field's response): 22 s on 4 vCPUs (AMD EPYC).", "r²SCAN single point with Berry-phase polarisation, 5 runs (8 atoms, 6×6×6 k-mesh): 9 to 15 s each on 4 vCPUs (AMD EPYC), summing to 61 s.", "Together these used 5.5 vCPU-minutes."]}}